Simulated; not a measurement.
{"formula": "NiFeTeO6", "space_group": "P4_2nm", "property": "electronic permittivity and Born charges", "method": {"name": "HSE06 perturbation theory, with the ions held, on the structure from r²SCAN+U (U = 2.4 eV on Ni and 2.5 eV on Fe), in its magnetic order", "program": "dft", "known_error": "In our tests of HSE06 on 15 magnetic insulators, beside four in which it gave no value or didn't finish, the electronic permittivity was typically 6% from the measured one, and no crystal's mean error was much over 10%, except in two compounds of Eu, whose values were 20 and 51% too high."}, "notes": ["The indices and the reflectance, at normal incidence, hold well below the gap and above the vibrations, and the polarisability is by Clausius and Mossotti's relation. A single permittivity is a mean over directions, and the single index and the reflectance follow from the mean electronic permittivity. The principal indices are listed lowest first, and the birefringence is their spread.", "Tensors have x along a and y in the plane of a and b, and a Born tensor is that of the atom at its site's listed position, with a row for each direction of the field. An element's sites are numbered in the structure's order.", "The structure's stability wasn't tested in HSE06.", "The values leave out spin–orbit coupling.", "The remaining notes are on the crystal's structure and ground state.", "In our tests on oxides, the gap in r²SCAN with a U missed measured ones by 0.5 eV on average, and was about as often too wide as too narrow.", "r²SCAN+U can choose the wrong magnetic order, or give one to a crystal that really has none."], "caution": "Some of these results are doubtful; see the notes after them.", "structure": {"cell": {"a": 4.607, "c": 8.942}, "sites": [["Ni", "2a", 0, 0, 0], ["Fe", "2a", 0, 0, 0.3323], ["Te", "2a", 0, 0, 0.665], ["O", "4c", 0.1914, 0.1914, 0.5043], ["O", "4c", 0.1893, 0.1893, 0.8325], ["O", "4c", 0.1991, 0.1991, 0.1667]], "relaxed_in": "r²SCAN+U (U = 2.4 eV on Ni and 2.5 eV on Fe)", "starting_structure": "a calculated one from the Alexandria database"}, "values": {"electronic_permittivity": 6.9, "refractive_index": 2.63, "principal_refractive_indices": [2.394, 2.394, 3.041], "birefringence": 0.647, "reflectance_below_the_gap": 0.201, "electronic_polarisability_Å3_per_formula_unit": 15.0, "electronic_permittivity_tensor": [[5.73, 0, 0], [0, 5.73, 0], [0, 0, 9.25]], "born_charges_e": [{"site": "Ni", "mean": 2.54, "tensor": [[2.32, -0.65, 0], [-0.65, 2.32, 0], [0, 0, 2.99]]}, {"site": "Fe", "mean": 4.32, "tensor": [[3.71, -0.71, 0], [-0.71, 3.71, 0], [0, 0, 5.54]]}, {"site": "Te", "mean": 5.99, "tensor": [[5.35, -2.07, 0], [-2.07, 5.35, 0], [0, 0, 7.25]]}, {"site": "O1", "mean": -2.11, "tensor": [[-1.87, -0.55, 0.05], [-0.55, -1.87, 0.05], [-0.06, -0.06, -2.59]]}, {"site": "O2", "mean": -1.92, "tensor": [[-1.63, -0.44, 0.37], [-0.44, -1.63, 0.37], [0.03, 0.03, -2.51]]}, {"site": "O3", "mean": -2.4, "tensor": [[-2.2, -1.05, -0.07], [-1.05, -2.2, -0.07], [-0.56, -0.56, -2.79]]}]}, "ground_state": {"method": "r²SCAN+U", "program": "dft", "energy_above_hull_meV_per_atom": 49, "magnetic_order": "antiferromagnetic", "kind_of_order_is_decided_in_this_method": false}, "notes_on_the_results": {"notes": ["Where the gap without exact exchange is narrow or closed, as it is here, HSE06's electronic permittivity can be far off.", "The remaining notes are on the crystal's structure and ground state.", "The ground state's band edges weren't searched for again with spin–orbit coupling, so its gap with that may be too wide."]}, "run_times": {"this_property": ["HSE06 single point, with its SCF unconverged (36 atoms, 32 k-points, spin-polarised): 2.9 min on 16 vCPUs (Intel Xeon).", "HSE06 single point (36 atoms, 32 k-points, spin-polarised): 16 min on 16 vCPUs (Intel Xeon).", "HSE06 DFPT permittivity and Born charges with their ground state (36 atoms, 32 k-points, further k-points of its own for the field's response, spin-polarised): 14 min on 32 vCPUs (Intel Xeon).", "Together these used 13 vCPU-hours."]}}